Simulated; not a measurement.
{"formula": "Hf2S", "space_group": "P6_3/mmc", "property": "barrier to an atom's migration", "of": {"atom": "S", "mechanism": "interstitial", "path": "the easiest"}, "method": {"name": "r²SCAN in a supercell, on paths from nudged elastic bands in the learned potential PET-MAD", "program": "The DFT code, with UPET 0.3.1 and ASE 3.30 for the paths"}, "notes": ["The barrier is the least energy, above the lowest form of one isolated interstitial, at which the hops that were found join into an endless path. The energy to make the interstitial, its binding to other defects, and zero-point motion are left out.", "The supercell has 54 atoms and repeats every 10.1 Å, with the crystal's lattice held. The interstitial is neutral, since the crystal is a metal.", "The potential's own figures, the hops' lengths and the size corrections come from structures that the learned potential PET-MAD relaxed and DFT didn't. The potential was trained on r²SCAN.", "Each energy has its own size correction, for the strain between the defect and its periodic copies, which the potential finds in a cell of 324 atoms.", "The search follows a limited number of forms and hops, and can miss a lower path.", "Fixed settings of the search for hops, unless a run says otherwise: BFGS relaxes the defect's forms to 0.015 eV/Å or for 150 steps, whichever comes first. Each hop is first relaxed halfway along, in up to 5 of the roomiest ways past the atoms in between. Only hops that may bear on a barrier, and a few more, get a band, by one of those ways. Another way gets one only if its middle lies below that band's top, so a lower way can be missed. A band starts with 5 to 9 images between its ends, and has springs of 1 eV/Å² and the improved tangent. FIRE moves it to 0.3 eV/Å or for 25 steps, and then, with its top image climbing and looser limits for the others, to 0.04 eV/Å or for 80 steps. A band that passes a resting place is split there. A top image that hasn't settled is then moved on its own, by BFGS. A hop is given up if its ends relax to other places, if over 0.12 eV/Å is left on its top image, or if an atom jumps over 2.2 Å between images. In a larger cell BFGS relaxes each form and saddle to 0.01 eV/Å or for 110 steps, with a saddle kept from moving along its band. Any band still running 120 minutes into the search is stopped, and so is any relaxation at 180 minutes.", "Fixed settings of DFT's correction of a hop: it takes up to 10 quasi-Newton steps, which start from the potential's force constants and move no atom over 0.2 Å. They end once the next is predicted to change the energy by under 0.02 eV, or 0.06 after the last that is allowed, and that change is added. A saddle whose first forces reach 0.15 eV/Å (rms) is also tested by a step off it, if any step is left.", "The values leave out spin–orbit coupling."], "caution": "Some of these results are doubtful; see the notes after them.", "values": {"barrier_eV": 2.08, "path_crosses_the_crystal": "in the ab plane", "hops_calculated_in_DFT": [{"between": "two like interstitial sites", "length_Å": 3.38, "direction": "along a", "saddle_above_the_lowest_form_eV": 2.08}], "neighbours_of_the_moving_atom": {"at_the_limiting_saddle": "4 Hf at 2.28 to 2.52 Å and 3 S at 2.81 to 3.23 Å", "nearest_other_atom_there": "Hf at 3.35 Å", "nearest_Hf_there_had_they_not_moved": "1.80 to 2.57 Å"}, "size_correction_in_the_barrier_eV": -0.13, "by_the_learned_potential_alone": {"barrier_eV": 2.35, "energies_along_the_limiting_hop_without_size_correction_eV": [0.0, 1.27, 2.47, 2.28, 2.18, 2.47, 2.03, 0.88, 0.0], "limiting_hop_bows_by_Å": 1.3}}, "structure": {"cell": {"a": 3.381, "c": 11.74}, "sites": [["Hf", "4f", "1/3", "2/3", 0.1005], ["S", "2b", 0, 0, 0.25]], "relaxed_in": "r²SCAN", "starting_structure": "a calculated one from the Materials Project"}, "ground_state": {"method": "r²SCAN", "program": "dft", "energy_above_hull_meV_per_atom": 0, "magnetic_order": "none"}, "notes_on_the_results": {"notes": ["As the potential relaxes it, without DFT, the interstitial is at (0.00, 0.00, 0.00), with 6 Hf at 2.41 Å and 2 S at 3.03 Å.", "In the potential, and before any correction for the cell's size, the limiting hop has a resting place on the way, 0.30 eV below the saddle.", "On the potential's interstitial and saddle, r²SCAN found forces of 0.16 eV/Å (rms). Relaxing them in r²SCAN moved atoms by up to 0.05 Å. That took 1 step for the interstitial and 1 step for the saddle.", "Of 3 candidate hops, the potential has a finished band for 2. With no correction for the cell's size, it has the limiting hop's top at 2.47 eV. The lowest hop that this calculation left to the potential is one in which 2 atoms move, but not in step, by 4.48 and 2.94 Å, with its top at 4.37 eV by a path that bows 2.1 Å.", "Joining hops into one network in all three directions takes 4.18 eV, by a calculation that rests partly on structures which only the potential relaxed. As the potential relaxes it, the path of the 4.18 eV hop bows 2.1 Å, so there may be other ways between its ends, which weren't followed.", "In the supercell the potential has 2.47 eV for the saddle that limits its own easiest path, and on the same structures, with no atom moved, a second potential, PET-OMat, has 2.65 eV."]}, "run_times": {"this_property": ["The learned potential PET-MAD, relaxations and nudged elastic bands for an interstitial's hops, then single points of the smaller cell in PET-OMat (55 atoms, at least 2 paths, minima and saddles relaxed again with 325 atoms): 39 min on 16 vCPUs (AMD EPYC).", "The learned potential PET-MAD, finite-difference Hessian to precondition DFT's steps, 2 runs (55 atoms): 50 to 51 s each on 4 vCPUs (AMD EPYC).", "r²SCAN single point, 5 runs (55 atoms, 4×4×4 k-mesh): 48 s to 4.5 min each on 16 vCPUs (AMD EPYC), summing to 11 min.", "Together these used 14 vCPU-hours."]}}